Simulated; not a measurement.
{"formula": "Zr4GaN2", "space_group": "Cmcm", "property": "electron–phonon coupling and superconductivity", "method": {"name": "Harmonic phonons and their coupling to the electrons by linear response in r²SCAN, without spin–orbit coupling, and then the isotropic Eliashberg equations, with an assumed μ* of 0.13, the conventional value (arXiv:cond-mat/9604124), which we take at the phonons' root mean square energy", "program": "dft", "known_error": "In our tests on 39 superconductors it gave 0.3 to 5.5 times the measured transition temperature, and typically 1.3 times, on 20 its λ was typically 1.5 times the value inferred from experiment, and a few metals that hardly superconduct, or don't, got transitions of up to 12 K."}, "notes": ["The mesh of phonons stands for a supercell 12 Å wide. The electrons' smearing of 0.4 eV, with which the phonons were calculated, can hide a weak charge-density wave. For the sums over the Fermi surface, the phonons and their coupling were interpolated onto a much denser mesh.", "A transition temperature of zero means that none was found down to 0.1 K.", "Our own script gets the gap at 0 K, which is Δ and not 2Δ, from the isotropic transition by Mitrović's fit, the coherence length from that gap, and the penetration depth from λ and the plasma energy, as means over directions for a crystal without defects."], "caution": "Some of these results are doubtful; see the notes after them.", "structure": {"cell": {"a": 3.389, "b": 11.165, "c": 11.583}, "sites": [["Zr", "4a", 0, 0, 0], ["Zr", "4c", 0, 0.4218, 0.25], ["Zr", "8f", 0, 0.2618, 0.6054], ["Ga", "4c", 0, 0.11, 0.25], ["N", "8f", 0, 0.3671, 0.062]], "relaxed_in": "r²SCAN", "starting_structure": "a calculated one from the Alexandria database"}, "values": {"electron_phonon_coupling_lambda": 0.34, "lambda_by_the_element_that_moves": {"Zr": 0.22, "Ga": 0.06, "N": 0.07}, "three_lowest_branches_share_of_lambda_percent": 17, "most_strongly_coupled_share_of_the_zone_that_gives_half_of_lambda_percent": 38, "superconducting_temperature_K": 0.1, "superconducting_temperature_at_other_mu_star_K": {"0.10": 0.35, "0.16": 0}, "superconducting_temperature_anisotropic_K": 0.11, "superconducting_temperature_by_mcmillans_formula_K": 0.12, "superconducting_temperature_by_allen_and_dynes_formula_K": 0.12, "superconducting_gap_meV": 0.015, "london_penetration_depth_nm": 70, "coherence_length_nm": 4500, "sommerfeld_coefficient_with_phonon_enhancement_mJ_per_K2_per_mol_of_formula_units": 7.2, "states_of_both_spins_at_fermi_level_per_eV_per_atom": 0.33, "plasma_energy_eV": 3.3, "root_mean_square_fermi_speed_1e6_m_per_s": 0.44, "coupling_weighted_logarithmic_mean_phonon_energy_meV": 23, "coupling_weighted_root_mean_square_phonon_energy_meV": 31, "lambda_times_mean_square_phonon_energy_meV2": 330, "phonon_energy_below_which_half_of_lambda_lies_meV": 21, "highest_phonon_energy_meV": 63}, "ground_state": {"method": "r²SCAN", "program": "dft", "energy_above_hull_meV_per_atom": 35, "magnetic_order": "none"}, "notes_on_the_results": {"notes": ["The anisotropic transition temperature is from equations that let the gap vary over the Fermi surface, and follow the density of states away from the Fermi level. At a quarter of that temperature, the middle 90% of the states at the Fermi level have gaps of 0.013 to 0.019 meV, a spread of 39% of their mean. With a transition under 1 K, that spread is unsure, and isn't among the values.", "With an eighth of the points on the mesh for the Fermi surface, λ comes out within 1%, and the transition 0.1 K lower. The full mesh's density of states is within 3% of the converged one. The phonons' own mesh wasn't refined. At q = (0, 0, 0.5), q = (0, 1, 0.5) and q = (0.5, 0.5, 0.5) in the reciprocal axes of the cell that is given, where a distortion would double the primitive cell, the phonons are merely interpolated, so an instability there could be missed."]}, "run_times": {"this_property": ["r²SCAN single point, 2 runs (14 atoms): 11 s (48 k-points) and 29 s (450 k-points) on 4 vCPUs.", "r²SCAN relaxation (14 atoms, 192 k-points, 4 steps): 23 s on 4 vCPUs (Intel Xeon 6975P-C).", "r²SCAN DFPT electron–phonon coupling with its ground state, Boltzmann resistivity and Eliashberg equations (14 atoms, 324 k-points, 12-point q-mesh, 6,144-point fine k- and q-mesh): 1.9 h on 60 vCPUs (Intel Xeon).", "Together these used 112 vCPU-hours."]}}